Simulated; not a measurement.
{"formula": "Zr5Sb", "space_group": "Cmmm", "property": "orbital make-up of the electronic states", "method": {"name": "r²SCAN, with Löwdin's projections of the states", "program": "our DFT code", "known_error": "In our tests on 61 crystals, our DFT code and VASP agreed within 0.05 eV on a centre and 1 point on a share nine times in ten, but another choice of orbitals often changes a share by 10 to 60% of itself, and typically moves a centre by 0.1 eV, or by 0.3 for an early metal's d and 0.7 for a metal's p."}, "notes": ["Our DFT code projects the states on free atoms' orbitals, made orthogonal by Löwdin's method, and our own script averages over energy, so counts and shares are approximate.", "A shell's centre is the mean energy of the middle 80% of its filled states, over all its element's atoms, and its marks are the means around their 10% and 90% points. Its count includes its share of the bonds, so a formally empty shell has one too.", "Energies are from the Fermi level, and states are counted down to −17 eV. A shell may have gaps between its marks, so its centre is a mean and needn't be a level. Weight in a distant band can pull a mark far out, and the centre too.", "Densities of states are of both spins, and are converged to about 5%, except beside narrow peaks and in dips. Those at the Fermi level are averaged over about 0.1 eV, so beside a steep edge they take in its tail.", "The rest of the states lies in shells that aren't named, such as most elements' outer s, or in no orbital, as between the atoms. Most metals' empty p shells aren't projected on, so their neighbours' counts and shares take in part of that weight.", "These states are calculated without spin–orbit coupling, which would split Sb 5p."], "values": {"filled_shells": {"Zr 4d": {"electrons_per_atom": 3.1, "centre_eV": -1.48, "lower_mark_eV": -3.6, "upper_mark_eV": -0.3}, "Sb 5s": {"electrons_per_atom": 1.5, "centre_eV": -10.4, "lower_mark_eV": -10.8, "upper_mark_eV": -8.9}, "Sb 5p": {"electrons_per_atom": 3.7, "centre_eV": -3.88, "lower_mark_eV": -5.1, "upper_mark_eV": -1.7}}, "states_at_the_fermi_level_per_eV_per_atom": 1.13, "mean_states_per_eV_per_atom_in_ranges_from_the_fermi_level": {"−1.5 to 0 eV": 1.06, "−0.3 to 0 eV": 0.88, "0 to 0.3 eV": 1.06, "0 to 1.5 eV": 0.92}, "shares_at_the_fermi_level_percent": {"Zr 4d": 87, "Sb 5p": 2, "the rest": 10}, "states_at_the_fermi_level_per_eV_per_atom_of_its_element": {"Zr 4d": 1.18, "Sb 5s": 0.025, "Sb 5p": 0.17}}, "structure": {"cell": {"a": 4.384, "b": 14.3, "c": 4.337}, "sites": [["Zr", "2a", 0, 0, 0], ["Zr", "4i", 0, 0.3318, 0], ["Zr", "4j", 0, 0.1674, 0.5], ["Sb", "2c", 0.5, 0, 0.5]], "relaxed_in": "r²SCAN", "starting_structure": "a calculated one from the Alexandria database"}, "ground_state": {"method": "r²SCAN", "program": "our DFT code", "energy_above_hull_meV_per_atom": 90, "magnetic_order": "none"}, "notes_on_the_results": {"notes": ["Within 1.5 eV of the Fermi level the density of states, per eV and atom and averaged over about 0.1 eV, is highest (1.48) at −0.55 eV. It stays above half of that from −2.23 to +0.88 eV, which reaches beyond those 1.5 eV. Within 1.5 eV of the Fermi level it is lowest (0.49) at +1.10 eV."]}, "run_times": {"this_property": ["Our DFT code, r²SCAN single point with density of states (6 atoms, 648 k-points, 3,840-point k-mesh for the density of states): 13 s on 16 vCPUs (AMD EPYC)."]}}